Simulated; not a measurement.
{"formula": "CuCdAlS3", "space_group": "Cm", "property": "band gap", "method": {"name": "HSE06, without phonons or spin–orbit coupling, but for the values that name the coupling", "program": "dft", "known_error": "In our tests on 80 compounds of Cu or Ag, HSE06 missed the measured gap by 0.35 eV on average, and was usually too narrow."}, "notes": ["Coordinates of k are in the reciprocal axes of the conventional cell."], "structure": {"cell": {"a": 12.813, "b": 3.835, "c": 5.529, "beta": 115.35}, "sites": [["Cu", "2a", 0, 0, 0], ["Cd", "2a", 0.3313, 0, 0.3164], ["Al", "2a", 0.6576, 0, 0.6324], ["S", "2a", 0.15, 0, 0.8636], ["S", "2a", 0.5086, 0, 0.2318], ["S", "2a", 0.8285, 0, 0.6115]], "relaxed_in": "r²SCAN", "starting_structure": "a calculated one, made by putting other elements into a structure from the Materials Project or the Crystallography Open Database and relaxing it with the learned potential PET-OMat"}, "values": {"band_gap_eV": 1.93, "gap_type": "direct", "valence_top_at": "Γ", "conduction_bottom_at": "Γ", "least_direct_gap_eV": 1.93, "band_gap_with_spin_orbit_eV": 1.93}, "ground_state": {"method": "r²SCAN", "program": "dft", "energy_above_hull_meV_per_atom": 28, "band_gap_eV": 1.08, "magnetic_order": "none"}, "notes_on_the_results": {"notes": ["The valence bands are as high at the zone-boundary point k = (1, 0, 0), to within 0.01 eV.", "Spin–orbit coupling doesn't change the gap in r²SCAN on this structure, and so is taken not to change HSE06's."]}, "run_times": {"this_property": ["HSE06 single point with band energies (6 atoms, 135 k-points, bands at 1 k-point): 75 s on 16 vCPUs (Intel Xeon).", "r²SCAN+SOC single point with band energies (6 atoms, 64 k-points, with a search for the band edges): 34 s on 16 vCPUs (AMD EPYC).", "Together these used 29 vCPU-minutes.", "Of these, the runs added for a study of the band edges with spin–orbit coupling used 9.1 vCPU-minutes."]}}